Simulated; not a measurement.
{"formula": "MgAg2Ge", "space_group": "P4/mmm", "property": "orbital make-up of the electronic states", "method": {"name": "r²SCAN, with Löwdin's projections of the states", "program": "our DFT code", "known_error": "In our tests on 61 crystals, our DFT code and VASP agreed within 0.05 eV on a centre and 1 point on a share nine times in ten, but another choice of orbitals often changes a share by 10 to 60% of itself, and typically moves a centre by 0.1 eV, or by 0.3 for an early metal's d and 0.7 for a metal's p."}, "notes": ["Our DFT code projects the states on free atoms' orbitals, made orthogonal by Löwdin's method, and our own script averages over energy, so counts and shares are approximate.", "A shell's centre is the mean energy of the middle 80% of its filled states, over all its element's atoms, and its marks are the means around their 10% and 90% points. Its count includes its share of the bonds, so a formally empty shell has one too.", "Energies are from the Fermi level, and states are counted down to −12 eV, or −17 for Ge 4s and Ge 4p. A shell may have gaps between its marks, so its centre is a mean and needn't be a level. Weight in a distant band can pull a mark far out, and the centre too.", "Densities of states are of both spins, and are converged to about 5%, except beside narrow peaks and in dips. Those at the Fermi level are averaged over about 0.1 eV, so beside a steep edge they take in its tail.", "The rest of the states lies in shells that aren't named, such as most elements' outer s, or in no orbital, as between the atoms. Most metals' empty p shells aren't projected on, so their neighbours' counts and shares take in part of that weight."], "values": {"filled_shells": {"Ag 4d": {"electrons_per_atom": 9.8, "centre_eV": -5.26, "lower_mark_eV": -6.3, "upper_mark_eV": -4.1}, "Ge 4s": {"electrons_per_atom": 1.8, "centre_eV": -8.34, "lower_mark_eV": -10.1, "upper_mark_eV": -2.5}, "Ge 4p": {"electrons_per_atom": 3.6, "centre_eV": -3.04, "lower_mark_eV": -6.3, "upper_mark_eV": -0.5}}, "states_at_the_fermi_level_per_eV_per_atom": 0.29, "mean_states_per_eV_per_atom_in_ranges_from_the_fermi_level": {"−1.5 to 0 eV": 0.33, "−0.3 to 0 eV": 0.3, "0 to 0.3 eV": 0.28, "0 to 1.5 eV": 0.25}, "shares_at_the_fermi_level_percent": {"Ge 4p": 56, "Ag 4d": 9, "Ge 4s": 4, "the rest": 31}, "states_at_the_fermi_level_per_eV_per_atom_of_its_element": {"Ag 4d": 0.053, "Ge 4s": 0.041, "Ge 4p": 0.64}}, "structure": {"cell": {"a": 4.113, "c": 4.151}, "sites": [["Mg", "1a", 0, 0, 0], ["Ag", "2e", 0, 0.5, 0.5], ["Ge", "1c", 0.5, 0.5, 0]], "relaxed_in": "r²SCAN", "starting_structure": "a calculated one from the Alexandria database"}, "ground_state": {"method": "r²SCAN", "program": "our DFT code", "energy_above_hull_meV_per_atom": 100, "magnetic_order": "none"}, "notes_on_the_results": {"notes": ["Within 1.5 eV of the Fermi level the density of states, per eV and atom and averaged over about 0.1 eV, is highest (0.40) at the lower end of that range. Within 1.5 eV of the Fermi level it is lowest (0.23) at +0.65 eV."]}, "run_times": {"this_property": ["Our DFT code, r²SCAN single point with density of states (4 atoms, 9×9×9 k-mesh, 16×16×16 k-mesh for the density of states): 16 s on 4 vCPUs (AMD EPYC)."]}}